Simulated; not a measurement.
{"formula": "CrCo2ZnN", "space_group": "P4/mmm", "property": "relaxed structure and formation energy", "method": {"name": "r²SCAN", "program": "dft", "known_error": "On magnetic metals in our tests, it missed measured formation enthalpies by 0.08 eV per atom and volumes by 2% on average. Its competing phases and elements may have used any of our builds. Put on one zero, their energies agreed within 0.13 meV per atom in nine of ten, but about one magnetic run in fifty ended in another state."}, "notes": ["A learned potential took the relaxation's first steps, and DFT finished it. No distortion of lower symmetry was looked for, except any that an order of spins or orbitals brings, so the crystal may be unstable against one.", "The hull is built from a list of measured and predicted phases of these elements, in the same method. Most of those were relaxed by a learned potential and then loosely by DFT, which in a few left the potential's cell as it was.", "In our tests the cohesive energies of 22 transition metals missed by 0.4 eV per atom on average, and a compound carries its elements' errors in proportion.", "The states at the Fermi level are averaged over about 0.1 eV.", "Our list of phases has no other structure of this formula, so none was compared.", "r²SCAN can give a metal moments that are too large, or that the real one lacks, and can choose the wrong order.", "r²SCAN puts the magnetic metals Cr, Fe and Co too low in energy beside many of their compounds, so this crystal's energy above the hull may be too high."], "structure": {"cell": {"a": 3.758, "c": 3.78}, "sites": [["Cr", "1a", 0, 0, 0], ["Co", "2e", 0, 0.5, 0.5], ["Zn", "1c", 0.5, 0.5, 0], ["N", "1b", 0, 0, 0.5]], "relaxed_in": "r²SCAN", "before_relaxation": {"source": "a calculated one from the Alexandria database", "space_group": "P4/mmm", "cell": {"a": 3.786, "c": 3.787}, "sites": [["Cr", "1a", 0, 0, 0], ["Co", "2e", 0, 0.5, 0.5], ["Zn", "1c", 0.5, 0.5, 0], ["N", "1b", 0, 0, 0.5]]}}, "values": {"formation_energy_eV_per_atom": -0.11, "energy_above_hull_meV_per_atom": 258, "cohesive_energy_eV_per_atom": 3.95, "band_gap_eV": 0.0, "states_at_fermi_level_per_eV_per_atom": 0.46, "unenhanced_sommerfeld_coefficient_mJ_per_K2_per_mol_of_atoms": 1.09, "density_g_per_cm3": 7.75, "volume_Å3_per_atom": 10.68, "magnetic_order": "ferromagnetic", "kind_of_order_is_decided_in_this_method": true, "net_moment_μB_per_formula_unit": 4.04, "dimensions_of_bonding": 3, "is_polar": false, "nearest_neighbours_Å": {"Co–N": 1.88, "Cr–N": 1.89, "Cr–Zn": 2.66}, "neighbours": {"Cr": "2 N at 1.89 Å (180° apart), 4 Zn at 2.66 Å and 8 Co at 2.67 Å", "Co": "2 N at 1.88 Å (180° apart), 4 Co at 2.66 Å, 4 Cr at 2.67 Å and 4 Zn at 2.67 Å", "Zn": "4 Cr at 2.66 Å and 8 Co at 2.67 Å [cuboctahedron]", "N": "4 Co at 1.88 Å and 2 Cr at 1.89 Å [NCo₄Cr₂ octahedron]"}, "shortest_distances_of_other_pairs_Å": {"Cr–Cr": 3.76, "Zn–Zn": 3.76}, "lowest_mixture_of_other_formulas": [{"formula": "CrN", "space_group": "Fm-3m", "share_of_atoms": 0.4, "formation_energy_eV_per_atom": -0.862, "structure_is_from": "the Materials Project"}, {"formula": "Co2Zn3", "space_group": "P4_132", "share_of_atoms": 0.333, "formation_energy_eV_per_atom": -0.069, "structure_is_from": "our own calculations"}, {"formula": "Co", "share_of_atoms": 0.267}], "energy_above_that_mixture_meV_per_atom": 258}, "notes_on_the_results": {"notes": ["The formation energy is relative to antiferromagnetic bcc Cr, ferromagnetic fcc Co (lower in r²SCAN than its usual form), hcp Zn and N₂ molecules."]}, "run_times": {"relaxation_and_ground_state": ["The learned potential PET-OMat, first guess at the structure, which DFT may not use (5 atoms): 7 s on 4 vCPUs (Intel Xeon).", "r²SCAN single point, 17 runs: from 4 s (5 atoms, 180 k-points, spin-polarised) to 59 s (10 atoms, 432 k-points, spin-polarised, light settings) on 4 vCPUs (AMD EPYC), summing to 4.0 min.", "r²SCAN single point, 4 runs (10 atoms, spin-polarised): from 8 s (432 k-points, light settings) to 15 s (810 k-points) on 16 vCPUs, summing to 46 s.", "r²SCAN relaxation (5 atoms, 686 k-points, spin-polarised, 5 steps): 17 s on 4 vCPUs (AMD EPYC).", "r²SCAN relaxation (10 atoms, 7×7×7 k-mesh, spin-polarised, 7 steps): 23 s on 16 vCPUs (AMD EPYC).", "r²SCAN single point with band energies (5 atoms, 1,600 k-points, bands at 354 k-points, spin-polarised): 9 s on 16 vCPUs (AMD EPYC).", "Together these used 38 vCPU-minutes."]}}